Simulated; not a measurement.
{"formula": "Pd6InSb", "space_group": "P4/mmm", "property": "optical response and colour of a metal", "method": {"name": "r²SCAN", "program": "dft", "known_error": "In our tests on 21 metals, its reflectance near 633 nm missed the measured one by 4 percentage points in the median, but by 19 to 28 in copper, TiN and AuAl₂, and in an earlier test by 38 in VN."}, "notes": ["The spectrum is that of independent particles, without local fields or spin–orbit coupling. The free electrons' damping isn't calculated, but taken as 0.1 eV. The transitions between bands are smeared by 0.1 eV, and their lifetimes, which would smooth peaks and dips, are left out.", "A reflectance is a flat surface's at normal incidence, and the colour is that of its mirror reflection in daylight. They and ε are means over polarisations. The film is free-standing and has that mean ε, and the sunlight is AM1.5G. The sphere is far smaller than the wavelength, and a value for a range is a mean over photon energy.", "The lowest plasmon is taken as the first energy at which ε₁ rises through zero with an ε₂ under 2, or under 5 if that zero is sharp."], "structure": {"cell": {"a": 4.003, "c": 8.024}, "sites": [["Pd", "1a", 0, 0, 0], ["Pd", "1b", 0, 0, 0.5], ["Pd", "4i", 0, 0.5, 0.252], ["In", "1c", 0.5, 0.5, 0], ["Sb", "1d", 0.5, 0.5, 0.5]], "relaxed_in": "r²SCAN", "starting_structure": "a guess, made by putting other elements into a known structure and scaling its cell"}, "values": {"unscreened_plasma_energy_of_free_electrons_eV": 2.55, "least_unscreened_plasma_energy_over_polarisations_eV": 2.46, "polarisation_of_plasmon_and_onset": "none, as they are those of the mean ε", "lowest_plasmon_eV": null, "interband_onset_eV": null, "reflectance_percent": {"450 nm": 63, "550 nm": 66, "633 nm": 67, "650 nm": 67}, "permittivity_at_633_nm": {"ε1": -9.5, "ε2": 34}, "interband_ε2": {"0.5 eV": 41, "0.75 eV": 47, "1 eV": 62, "1.25 eV": 51, "1.5 eV": 41, "2 eV": 33, "3 eV": 11, "5 eV": 5.9}, "plasmonic_quality_−ε1/ε2_at_633_nm": 0.28, "colour_CIELAB": {"L*": 85, "a*": 0, "b*": 3, "C*": 3}, "sunlight_absorbed_by_an_opaque_piece_percent": 35, "daylight_through_a_10_nm_film_percent": 16, "width_of_hyperbolic_range_eV": 0.0, "absorption_of_a_small_sphere_in_water_um2_per_um3": {"400 to 700 nm": 14, "700 to 1350 nm": 3.0}, "mean_interband_ε2_from_800_to_2500_nm": 50}, "ground_state": {"method": "r²SCAN", "program": "dft", "energy_above_hull_meV_per_atom": 4, "magnetic_order": "none"}, "notes_on_the_results": {"notes": ["The free electrons' plasma energy is 2.55 eV (2.6 across c and 2.5 along c). The mean ε₁ first rises through zero at 0.30 eV, but with an ε₂ of 58 that is too damped to count as a plasmon. The mean ε has no plasmon up to 24 eV.", "Up to 8 eV, the mean ε₂ of the transitions between bands has a local peak of 64 at 1.0 eV. It is already over 1 at 0.3 eV, the lowest energy that is looked at, so no onset is given.", "The absorption of a small sphere of it in water has no strong, clear peak between 0.5 and 5 eV, but rises to 78 μm² per μm³ by 5 eV. The sphere's plasmon needs ε₁ near −3.5 and a small ε₂.", "From 6.37 eV to 6.65 eV, ε₁ is negative for one polarisation and positive for another, and that is the widest of several such stretches. But to count as hyperbolic it has to be larger in size than ε₂ in both, and no such range is 0.05 eV wide. Within that stretch it comes nearest at 6.52 eV, where ε is −0.17 + 4.2i across c and 0.07 + 4.4i along c."]}, "run_times": {"this_property": ["r²SCAN single point with independent-particle optics (8 atoms, 486 k-points, 139 bands, k·p interpolation between the k-points): 2.4 min on 4 vCPUs (Intel Xeon)."]}}